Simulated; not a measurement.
{"formula": "Bi3As", "space_group": "R3m", "property": "one free layer's structure and bands, and the energy to peel it off the crystal", "method": {"name": "r²SCAN+rVV10, with HSE06 for the gap that is marked so", "program": "dft", "known_error": "In our tests its exfoliation energies lay within the wide scatter of measurements for three crystals and 35% under the one measurement for a fourth, the gaps of 11 monolayers were on average a fifth narrower than tunnelling spectra give on a substrate (which itself narrows them), and the ionisation energies of three dichalcogenides were within 0.15 eV of the usual values on a substrate, so that with the narrow gaps their affinities came out 0.4 to 0.6 eV too large, while wide-gap BN's ionisation energy was 1.5 eV too small. Those tests were all without HSE06."}, "notes": ["Energies are for each Å² that the layer has in the crystal.", "The layer is polar, so its ionisation energies and affinities are for its lower face and then its upper one, by the heights in its structure.", "The layer's other figures leave out spin–orbit coupling.", "The layer was relaxed with about 14 Å of vacuum between its images, keeping its symmetry, and wasn't tested for distortions or unstable vibrations. Its cell is converged to about 0.3% by its stress, with any steps made between relaxations in fixed cells.", "The space group and the ground state are the bulk crystal's, as are the sizes of the errors in the later notes, though their warnings about the method hold for the layer too."], "caution": "Some of these results are doubtful; see the notes after them.", "structure": {"free_layer": {"layer_group_in_its_standard_setting": "p3m1", "cell": {"a": 4.21, "b": 4.21, "gamma": 120.0}, "columns": ["element", "x", "y", "height_Å"], "atoms": [["Bi", 0.0, 0.0, -2.756], ["Bi", 0.3333, 0.6667, 1.005], ["Bi", 0.0, 0.0, 2.756], ["As", 0.6667, 0.3333, -1.33]], "relaxed_in": "r²SCAN+rVV10"}, "bulk_crystal": {"cell": {"a": 4.342, "c": 23.261}, "sites": [["Bi", "3a", 0, 0, 0], ["Bi", "3a", 0, 0, 0.2251], ["Bi", "3a", 0, 0, 0.4853], ["As", "3a", 0, 0, 0.7253]], "relaxed_in": "r²SCAN+rVV10", "starting_structure": "a guess, made by putting other elements into another crystal's structure, and relaxing or resizing it with learned potentials"}}, "values": {"exfoliation_energy_meV_per_Å2": 34.4, "exfoliation_energy_meV_per_atom": 140, "layer_band_gap_eV": 0.07, "layer_gap_is_direct": null, "layer_least_direct_gap_eV": 0.16, "layer_least_direct_gap_at": "Γ", "layer_band_gap_hse06_eV": 0.18, "layer_band_gap_with_spin_orbit_eV": 0.0, "layer_ionisation_energy_eV": [3.82, 4.16], "layer_electron_affinity_eV": [3.75, 4.09], "layer_step_in_vacuum_level_eV": 0.34, "layer_magnetic_order": "none", "layer_thickness_between_outermost_nuclei_Å": 5.51, "layer_strain_when_freed_percent": -3.0, "layer_spacing_in_the_crystal_Å": 7.75, "shortest_contact_between_layers_Å": 3.55}, "ground_state": {"method": "r²SCAN+rVV10", "program": "dft", "energy_above_hull_meV_per_atom": 38, "magnetic_order": "none"}, "notes_on_the_results": {"notes": ["The layer's gap comes out indirect, with its valence top at a point 0.2 of the way from Γ to K and its conduction bottom at Γ, but by under 0.1 eV, too little for the method to settle.", "In HSE06, by the DFT code, at the same positions and without spin–orbit coupling or a dipole correction, the layer's gap is 0.18 eV, direct or nearly so. The crystal's gap in HSE06 is zero.", "In the DFT code's r²SCAN+rVV10, with no dipole correction, the layer's gap is none, or under 0.05 eV, with spin–orbit coupling and 0.06 eV without. The coupling may have inverted the bands, which wasn't tested.", "The shortest contact between the crystal's layers is Bi–Bi, which may be partly a chemical bond, unlike those in the van der Waals crystals of our tests.", "The remaining notes are on the crystal's structure and ground state.", "Learned potentials relaxed some other structures of this formula and put them higher, and DFT didn't calculate them, so one may still be lower."]}, "run_times": {"this_property": ["r²SCAN+rVV10 single point, 8 runs (4 atoms): from 8 s (169 k-points, cell with vacuum) to 45 s (1,521 k-points) on 4 vCPUs (AMD EPYC), summing to 3.6 min.", "r²SCAN+rVV10 single point (4 atoms, 1,521 k-points): 29 s on 16 vCPUs (AMD EPYC).", "r²SCAN+rVV10 relaxation in a fixed cell, 4 runs (4 atoms, 169 k-points, cell with vacuum): from 14 s (5 steps) to 19 s (6 steps) on 4 vCPUs (AMD EPYC), summing to 67 s.", "r²SCAN+rVV10 single point with band energies, 2 runs (4 atoms, 169 k-points, bands at 116 k-points, cell with vacuum): 7 to 8 s each on 16 vCPUs (AMD EPYC).", "r²SCAN+rVV10 single point with band energies, 2 runs (4 atoms, 169 k-points, bands at 21 k-points, cell with vacuum): 9 to 10 s each on 4 vCPUs (AMD EPYC).", "HSE06 single point with band energies, 3 runs (4 atoms): from 24 s (108 k-points, bands at 8 k-points) to 40 s (98 k-points, bands at 3 k-points, cell with vacuum) on 16 vCPUs (AMD EPYC), summing to 1.7 min.", "r²SCAN+rVV10+SOC single point with band energies (4 atoms, 144 k-points, bands at 10 k-points): 12 s on 16 vCPUs (AMD EPYC).", "Together these used 62 vCPU-minutes."]}}